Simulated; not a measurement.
{"formula": "Sc3Ni2In", "space_group": "P4/mmm", "property": "optical response and colour of a metal", "method": {"name": "r²SCAN", "program": "dft", "known_error": "In our tests on 21 metals, its reflectance near 633 nm missed the measured one by 4 percentage points in the median, but by 19 to 28 in copper, TiN and AuAl₂, and in an earlier test by 38 in VN."}, "notes": ["The spectrum is that of independent particles, without local fields or spin–orbit coupling. The free electrons' damping isn't calculated, but taken as 0.1 eV. The transitions between bands are smeared by 0.1 eV, and their lifetimes, which would smooth peaks and dips, are left out.", "A reflectance is a flat surface's at normal incidence, and the colour is that of its mirror reflection in daylight. They and ε are means over polarisations. The film is free-standing and has that mean ε, and the sunlight is AM1.5G. The sphere is far smaller than the wavelength, and a value for a range is a mean over photon energy. The dip is the lowest clear local minimum from 390 to 750 nm, and its place is only rough.", "The lowest plasmon is taken as the first energy at which ε₁ rises through zero with an ε₂ under 2, or under 5 if that zero is sharp. The strongest peak of energy loss can lie far higher. Over 8 eV ε₁ often grazes zero, so the plasmon can be many eV wide, and another zero could have counted. Its energy hasn't been tested against measurement."], "values": {"unscreened_plasma_energy_of_free_electrons_eV": 5.23, "least_unscreened_plasma_energy_over_polarisations_eV": 4.83, "polarisation_of_plasmon_and_onset": "across c", "lowest_plasmon_eV": 13.07, "interband_onset_eV": null, "reflectance_percent": {"450 nm": 41, "550 nm": 41, "633 nm": 40, "650 nm": 41}, "permittivity_at_633_nm": {"ε1": 2.3, "ε2": 11}, "dip_in_reflectance": {"wavelength_nm": 600, "reflectance_percent": 39}, "interband_ε2": {"0.5 eV": 29, "0.75 eV": 19, "1 eV": 14, "1.25 eV": 10, "1.5 eV": 12, "2 eV": 11, "3 eV": 14, "5 eV": 9.9}, "colour_CIELAB": {"L*": 70, "a*": 0, "b*": -1, "C*": 1}, "sunlight_absorbed_by_an_opaque_piece_percent": 46, "daylight_through_a_10_nm_film_percent": 36, "width_of_hyperbolic_range_eV": 0.0, "absorption_of_a_small_sphere_in_water_um2_per_um3": {"400 to 700 nm": 15, "700 to 1350 nm": 9.9}, "mean_interband_ε2_from_800_to_2500_nm": 15}, "structure": {"cell": {"a": 3.189, "c": 10.525}, "sites": [["Sc", "1a", 0, 0, 0], ["Sc", "2g", 0, 0, 0.2935], ["Ni", "2h", 0.5, 0.5, 0.1507], ["In", "1d", 0.5, 0.5, 0.5]], "relaxed_in": "r²SCAN", "starting_structure": "a calculated one from the Alexandria database"}, "ground_state": {"method": "r²SCAN", "program": "dft", "energy_above_hull_meV_per_atom": 22, "magnetic_order": "none"}, "notes_on_the_results": {"notes": ["The free electrons' plasma energy is 5.23 eV (5.4 across c and 4.8 along c). The plasmon is given for light polarised across c, where the crystal conducts best. That polarisation's ε₁ first rises through zero at 1.70 eV, but with an ε₂ of 10 that is too damped to count as a plasmon. The lowest zero that is sharp, or has little loss, is the plasmon at 13.07 eV.", "Up to 8 eV, the mean ε₂ of the transitions between bands has a local peak of 15 at 3.6 eV. For light polarised across c, the ε₂ of the transitions between bands is already over 1 at 0.3 eV, the lowest energy that is looked at, so no onset is given. A clear window, in which it stays under 1 just above the plasmon, is looked for only where the plasmon lies under 5 eV.", "At 633 nm, depending on the polarisation, it reflects 37% across c and 46% along c, a contrast of 9 points.", "The absorption of a small sphere of it in water has no strong, clear peak between 0.5 and 5 eV, but rises to 54 μm² per μm³ by 5 eV. The sphere's plasmon needs ε₁ near −3.5 and a small ε₂.", "From 3.59 eV to 3.72 eV, ε₁ is negative for one polarisation and positive for another, and that is the widest of several such stretches. But to count as hyperbolic it has to be larger in size than ε₂ in both, and no such range is 0.05 eV wide. Within that stretch it comes nearest at 3.67 eV, where ε is −1.1 + 15i across c and 1.2 + 16i along c."]}, "run_times": {"this_property": ["r²SCAN single point with independent-particle optics (6 atoms, 588 k-points, 147-point k-mesh for the optics, 101 bands, k·p interpolation between the k-points): 47 s on 4 vCPUs (AMD EPYC)."]}}